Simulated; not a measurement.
{"molecule": "Fe(C6H6)", "what": "The cross section and rate for the ionisation of (benzene)iron by electrons, with its polarisability, in the gas", "formula": "C6H6Fe", "ligands": {"C6H6": "benzene"}, "about": "Each species is calculated as one molecule in vacuum, in its lowest form found. Molecules are chosen to fill series, and some have never been made.", "series": ["The ions of M(C6H6), in the gas", "The ions of FeL (L neutral), in the gas"], "method": {"structure": "The lowest form found of the neutral, a triplet, from starts that the learned potential OrbMol-v2 proposed. It was relaxed in ωB97X-D3(BJ), in PySCF.", "cross_section": "The binary-encounter-Bethe (BEB) model of Kim and Rudd (Phys. Rev. A 50, 3954), a formula with no fitted constant, on the binding and kinetic energies of Hartree–Fock orbitals from PySCF 2.15.1. Those are in def2-TZVP. The level with the largest share (84%) of the orbital that ωB97X-D3(BJ)'s ion lacks is moved to ωB97M-V's vertical ionisation energy, as is any that lies above that, and the others keep Hartree–Fock's energies, which are often too deep. The rates depend strongly on those levels, so they're rougher than the peak. It's the total over all the ions that a collision gives, but leaves out excitation followed by autoionisation. Orbitals of like energies are listed together. Atoms beyond Ne have that basis uncontracted, and SBKJC core potentials, after Huo and Kim (Chem. Phys. Lett. 319, 576). Ionisation from those cores is left out.", "on_G₀W₀'s_levels": "The same sum, on ωB97X-D3(BJ)'s orbitals in that basis, with their binding energies from PySCF's G₀W₀ (density-fitted, by analytic continuation), and with no level moved. Each estimates a band of the photoelectron spectrum, without spin–orbit coupling, though beyond about 20 eV a real band often breaks up into satellites. Levels that DFT puts deeper than 40 eV only keep DFT's energies, and are marked so. A level's make-up is Löwdin's, in the free atoms' orbitals. Each spin has levels of its own, which only roughly stand for the ion's multiplets.", "dipole_and_polarisability": "ωB97M-V without its VV10 term, in PySCF, with all electrons in x2c-TZVPPall and diffuse functions. The polarisability is the electronic part alone, from the dipole in small static fields."}, "checks_against_measurements": ["On 1 measured peak cross section of a transition metal's compound, BEB on Hartree–Fock's levels is off by 0.30 Å² (2.0%), but that is too few to judge. BEB on G₀W₀'s levels is off by 9.7%.", "The rates, and the cross sections away from the peak, aren't checked.", "On 23 measured first photoelectron bands of transition metals' compounds (mostly closed shells), G₀W₀ is off by a mean of 0.25 eV (2.6%) and at most 0.7 eV, which passes the limit of 5% that was set beforehand. Their deeper levels aren't checked.", "On 16 measured polarisabilities (of hydrides, halides, three metallocenes and OsO4), ωB97M-V is off by a mean of 0.31 Å³ (3.6%), which passes the limit of 6% that was set beforehand, as do its trends. It had no case like this one, so this counts as unchecked."], "doubts": ["Some of these results are doubtful; see the notes after them."], "vertical_ionisation_energy_eV": {"ωB97M-V": 5.91, "PBE0-D3(BJ)": 5.97, "r²SCAN-D4": 6.29, "B2GP-PLYP-D3(BJ)": 5.82, "CCSD(T)": 6.26}, "Hartree–Fock_orbitals_[binding_eV,kinetic_eV,electrons]": [[5.2, 48.2, 2, "moved to the ionisation energy"], [8.3, 34.1, 2], [11.0, 167.1, 1], [11.4, 30.8, 2], [12.7, 43.6, 2], [13.0, 35.8, 3], [14.4, 89.9, 2], [14.8, 166.9, 1], [15.0, 27.8, 1], [15.7, 31.2, 2], [15.8, 38.5, 2], [16.5, 180.8, 2], [16.8, 33.3, 1], [17.2, 34.2, 1], [17.5, 126.9, 2], [18.9, 28.7, 1], [19.0, 37.9, 1], [21.7, 42.8, 2], [22.1, 38.4, 2], [27.0, 43.3, 2], [27.5, 41.4, 2], [30.9, 38.5, 2], [67.9, 101.9, 3], [79.2, 104.8, 3], [109.1, 55.5, 1], [118.6, 56.5, 1], [305.1, 435.9, 12]], "BEB_cross_section_Å²": {"8 eV": 0.712, "10 eV": 1.66, "12 eV": 2.59, "15 eV": 4.32, "20 eV": 7.55, "30 eV": 12.3, "50 eV": 16.3, "70 eV": 17.2, "100 eV": 16.8, "200 eV": 13.6, "500 eV": 8.17, "1000 eV": 5.03}, "its_peak": {"eV": 74, "Å²": 17.2}, "BEB_rate_coefficient_for_Maxwellian_electrons_m³_per_s": {"kT = 2 eV": {"value": 2e-15, "with_the_methods'_highest_and_lowest_ionisation_energies": [1.6e-15, 2.1e-15]}, "kT = 3 eV": {"value": 8.4e-15, "with_the_methods'_highest_and_lowest_ionisation_energies": [7.4e-15, 8.7e-15]}, "kT = 5 eV": {"value": 3.5e-14, "with_the_methods'_highest_and_lowest_ionisation_energies": [3.2e-14, 3.5e-14]}, "kT = 10 eV": {"value": 1.4e-13, "with_the_methods'_highest_and_lowest_ionisation_energies": [1.3e-13, 1.4e-13]}}, "on_G₀W₀'s_levels": {"G₀W₀_levels_[binding_eV,kinetic_eV,electrons,make-up]": [[5.8, 104.1, 2, "60% Fe 3d, 38% C 2p"], [5.9, 166.3, 1, "94% Fe 3d"], [7.0, 122.9, 2, "54% Fe 3d, 43% C 2p"], [7.3, 175.2, 1, "95% Fe 3d"], [7.5, 154.1, 2, "84% Fe 3d"], [10.0, 33.9, 2, "93% C 2p"], [10.0, 81.3, 2, "61% C 2p, 34% Fe 3d"], [12.2, 39.3, 4, "68% C 2p, 29% H 1s"], [12.8, 26.5, 2, "90% C 2p"], [14.6, 32.7, 2, "70% C 2p, 25% H 1s"], [14.6, 39.3, 4, "80% C 2p"], [15.7, 35.0, 2, "42% H 1s, 35% C 2p"], [17.3, 27.4, 2, "60% C 2p, 26% H 1s"], [19.4, 39.5, 4, "48% C 2p, 32% C 2s"], [23.4, 42.8, 4, "60% C 2s, 26% C 2p"], [26.3, 39.4, 2, "68% C 2s"], [59.3, 101.9, 3, "99% Fe 3p", "DFT's"], [62.7, 103.3, 3, "99% Fe 3p", "DFT's"], [94.7, 55.4, 1, "97% Fe 3s", "DFT's"], [97.8, 55.9, 1, "98% Fe 3s", "DFT's"], [279.6, 435.5, 12, "99% C 1s", "DFT's"]], "BEB_cross_section_Å²": {"8 eV": 0.716, "10 eV": 1.62, "12 eV": 2.79, "15 eV": 4.96, "20 eV": 8.87, "30 eV": 14.5, "50 eV": 19.2, "70 eV": 20.3, "100 eV": 20.1, "200 eV": 16.5, "500 eV": 10.2, "1000 eV": 6.28}, "its_peak": {"eV": 78, "Å²": 20.4}, "BEB_rate_coefficient_for_Maxwellian_electrons_m³_per_s": {"kT = 2 eV": 2e-15, "kT = 3 eV": 9.2e-15, "kT = 5 eV": 4e-14, "kT = 10 eV": 1.6e-13}, "agreement": "Its first level, at 5.76 eV, is 3% below ωB97M-V's vertical ionisation energy. Its peak is 19% above that on Hartree–Fock's levels, and its rate at kT = 3 eV is 9% above theirs."}, "in_ωB97M-V": {"dipole_moment_D": 1.77, "mean_polarisability_Å³": 13.4}, "atoms_in_ωB97X-D3(BJ)_Å": "Fe 0.000 0.000 0.000; C 0.400 -1.158 -1.667; C -0.411 -0.038 -2.027; C -1.599 0.251 -1.289; C -1.977 -0.581 -0.190; C -1.166 -1.700 0.171; C 0.022 -1.989 -0.568; H 1.320 -1.367 -2.219; H -0.111 0.610 -2.855; H -2.207 1.120 -1.551; H -2.875 -0.348 0.388; H -1.443 -2.323 1.025; H 0.653 -2.834 -0.280", "notes_on_the_results": {"doubts": ["In ωB97M-V, Fe(C6H6) is a mixture of spins (⟨S²⟩ is 2.20, against 2.00 for a pure triplet), and no energy is corrected for that."]}, "run_times": ["ωB97X-D3(BJ) relaxations of a neutral species, with its vibrations, and its single points in four functionals and with spin–orbit coupling, and its ions at that structure, its Hartree–Fock orbitals and its dipole in small fields, in PySCF (13 atoms): 1,616 s on 8 vCPUs (AMD EPYC).", "ωB97X-D3(BJ) single points of a neutral and its cation, with the neutral's Hartree–Fock orbitals and G0W0 levels, in PySCF (13 atoms): 259 s on 4 vCPUs (Intel Xeon)."]}